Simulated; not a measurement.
{"formula": "Cd4ZnSe5", "space_group": "R3m", "property": "point defect", "of": {"defect": "Li on Zn's site"}, "method": {"name": "DD-RSH-CAM supercell at one k-point, with the atoms held where r²SCAN+rVV10 left them after a search in PBEsol, and corrected for its size", "program": "VASP 6.6.1, with our DFT code for the band gap and the permittivities, and pydefect 0.10.1 for the correction", "known_error": "Four deep acceptors' levels were 0.4 to 1.2 eV deeper than measured."}, "notes": ["Charges from +1 to −1 were calculated, in a supercell of 70 atoms whose images lie 11.2 Å apart. There, at one mean-value k-point, away from Γ, VASP relaxed ten defect structures with PBEsol, and then, with r²SCAN+rVV10, the best at each charge that the defect held. A relaxation stops, often at its first step in the second functional, once it is predicted to gain under 4 meV more in the first or 8 meV in the second, and that gain is counted. One that runs out of steps may have up to 50 meV left. The size correction (after Kumagai and Oba) uses a static permittivity of 9.7 to 10.1 by axis.", "This Li has no valence electron left to give once the defect's charge is −1, so at +1 the further holes are on the host's atoms. Only the nearest neighbours are listed, so longer bonds may be left out."], "caution": "Some of these results are doubtful; see the notes after them.", "values": {"host_band_gap_eV": 2.08, "stable_charges": [1, -1], "further_charges_may_be_stable": true, "transition_levels": [{"charges": "+1/-1", "above_valence_band_eV": 0.45, "below_conduction_band_eV": 1.63}]}, "structure": {"cell": {"a": 4.24, "c": 52.336}, "sites": [["Cd", "3a", 0, 0, 0], ["Cd", "3a", 0, 0, 0.1965], ["Cd", "3a", 0, 0, 0.4018], ["Cd", "3a", 0, 0, 0.5983], ["Zn", "3a", 0, 0, 0.7986], ["Se", "3a", 0, 0, 0.0503], ["Se", "3a", 0, 0, 0.2468], ["Se", "3a", 0, 0, 0.4523], ["Se", "3a", 0, 0, 0.6485], ["Se", "3a", 0, 0, 0.8452]], "relaxed_in": "r²SCAN+rVV10", "starting_structure": "a calculated one from the Alexandria database"}, "ground_state": {"method": "r²SCAN+rVV10", "program": "our DFT code", "energy_above_hull_meV_per_atom": 18, "magnetic_order": "none"}, "notes_on_the_results": {"notes": ["VASP then ran DD-RSH-CAM on three of the defect's structures and on the perfect cell, with the atoms held. Those are the states that were stable in r²SCAN or might become so, and the hybrid hasn't tested any other charge. The valence-band top is the perfect cell's highest level, moved by r²SCAN's step from its k-point to the true top, and the gap of 2.1 eV is DD-RSH-CAM's by our DFT code. DD-RSH-CAM's share of exact exchange falls from 100% at short range to 15% at long range, which is the inverse of the crystal's electronic permittivity, and is half way between at 0.4 Å.", "As the Fermi level rises through the gap, the defect's charge goes from +1 to −1. (+1/−1) lies 0.45 eV above the valence-band top and 1.63 eV below the conduction-band bottom. It takes more than one electron at once (negative U), and there the charge 0 lies 0.27 eV higher.", "Counting from the valence-band top, the study from r²SCAN+rVV10's energies, in HSE06's gap of 1.6 eV, has (0/−1) at 0.11 eV. That puts (0/−1) 1.46 eV below HSE06's conduction-band bottom. That study's energy at a charge of 0 isn't plain r²SCAN's, whose self-interaction tends to spread a carrier. The trapped hole's energy is taken from its orbital, as calculated in the same structure without that carrier.", "At a charge of −1, it has 4 Se at 2.50 to 2.64 Å, where Zn had 4 Se at 2.44 to 2.54 Å. At a charge of +1, it has 4 Se at 2.51 to 2.74 Å, where Zn had 4 Se at 2.44 to 2.54 Å, and lies 0.6 Å off the site, and one Se atom has moved 1.1 Å off its site, and two Se have formed a bond of 2.44 Å.", "No starting structure put a second hole into the first one's distortion, so a state with two may lie lower than any here, which would deepen its level or add one.", "The remaining notes are on the crystal's structure and ground state.", "At its size, the gap in r²SCAN+rVV10 is typically 20 to 40% too narrow, by our tests, and can be under half the real one."]}, "run_times": {"this_property": ["Our DFT code, r²SCAN DFPT permittivity and Born charges with their ground state (10 atoms, 100 k-points, 675-point k-mesh for the density and further k-points of its own for the field's response): 94 s on 16 vCPUs (AMD EPYC).", "Our DFT code, RPA@r²SCAN dielectric matrix at one q-point with its ground state (10 atoms, 4 k-points, 1,133 empty bands, 150 eV screening cutoff): 37 s on 16 vCPUs (Intel Xeon).", "Our DFT code, DD-RSH-CAM single point (10 atoms, 64 k-points): 98 s on 16 vCPUs (Intel Xeon).", "Our DFT code, r²SCAN single point, 2 runs (10 atoms): 15 s (49 k-points) and 31 s (169 k-points) on 4 vCPUs (AMD EPYC).", "Our DFT code, r²SCAN single point with band energies, 2 runs (10 atoms, 49 k-points): 15 s (bands at 3 k-points) and 25 s (bands at 28 k-points) on 4 vCPUs (AMD EPYC).", "Our DFT code, HSE06 single point (10 atoms, 64 k-points): 83 s on 16 vCPUs (Intel Xeon).", "Our DFT code, r²SCAN single point with band energies (10 atoms, 100 k-points, bands at 4 k-points): 15 s on 4 vCPUs (Intel Xeon 6975P-C).", "Our DFT code, r²SCAN DFPT Γ-point phonons, permittivity and Born charges with their ground state (10 atoms, 100 k-points, 200-point k-mesh for the density and further k-points of its own for the field's response): 6.9 min on 4 vCPUs (Intel Xeon Platinum 8488C).", "pydefect, finite-size charge corrections, 18 runs: 2 to 3 s each on 4 vCPUs, summing to 39 s.", "Its runs, timed or not, include those on the perfect crystal, and the semilocal search for the defect's structures."]}}